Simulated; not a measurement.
{"formula": "VMn", "space_group": "Pm-3m", "property": "phonon spectrum", "method": {"name": "harmonic phonons by finite displacements in r²SCAN", "program": "The DFT code for the forces and phonopy 4.13 for the interpolation, with our own scripts for the force constants and sums", "known_error": "In our tests on crystals that r²SCAN makes magnetic metals, the highest optical frequency at Γ, without any longitudinal shift, was typically 4% from the measured one and at worst 19% (12 crystals), but it gave a stable ferromagnet (hcp Co) a large imaginary mode in two programs."}, "notes": ["The force constants are from frozen waves at 10 distinct wavevectors, on a superlattice that is at least 11 Å across.", "The electrons are smeared by 0.15 eV, which weakens any anomaly that comes from the Fermi surface.", "The sums over the modes are given whether or not the crystal survives to each temperature, and leave out anharmonicity, thermal expansion, the electrons' part and the spins' part.", "The forces are those of its calculated ferrimagnetic order at 0 K.", "The k-points can move a metal's low modes far: in our tests a denser mesh raised one by half in one metal, and made a large imaginary one real in another.", "An instability that the Fermi surface causes between the calculated wavevectors could be missed, as could a weak one to a uniform strain.", "The Debye temperature is that of a Debye spectrum with the same mean frequency, and can lie far from the usual one, which rests on the sound waves.", "The dispersion's lines are in the reciprocal axes of the conventional cell, and run from Γ up to the wave that doubles the primitive cell. A point with * is interpolated, which is least sure for the lowest branches, and can make a real mode imaginary.", "The remaining notes are on the crystal's structure and ground state.", "r²SCAN can give a metal moments that are too large, or that the real one lacks, and can choose the wrong order.", "r²SCAN's large moments on V made several metals' volumes over 5% too large in our tests."], "caution": "The crystal's structure or ground state is in some doubt; see the notes after the results.", "structure": {"cell": {"a": 2.975}, "sites": [["V", "1a", 0, 0, 0], ["Mn", "1b", 0.5, 0.5, 0.5]], "relaxed_in": "r²SCAN", "starting_structure": "a measured one from the Crystallography Open Database"}, "values": {"has_imaginary_modes": false, "highest_frequency_cm-1": 306, "optical_frequencies_at_gamma_cm-1": [252, 252, 252], "frequencies_at_zone_boundary_cm-1": {"X": [180, 180, 186, 186, 246, 277], "M": [193, 206, 206, 206, 306, 306], "R": [227, 227, 227, 287, 287, 287]}, "dispersion_cm-1": {"(ζ, 0, 0)": {"ζ = 0": [0, 0, 0, 252, 252, 252], "ζ = 1/8*": [50, 50, 85, 244, 244, 256], "ζ = 1/4": [102, 102, 162, 225, 225, 268], "ζ = 3/8*": [149, 149, 206, 206, 221, 277], "ζ = 1/2": [180, 180, 186, 186, 246, 277]}, "(ζ, ζ, 0)": {"ζ = 0": [0, 0, 0, 252, 252, 252], "ζ = 1/8*": [71, 82, 111, 238, 247, 255], "ζ = 1/4": [138, 147, 206, 218, 244, 277], "ζ = 3/8*": [182, 190, 207, 219, 282, 300], "ζ = 1/2": [193, 206, 206, 206, 306, 306]}, "(ζ, ζ, ζ)": {"ζ = 0": [0, 0, 0, 252, 252, 252], "ζ = 1/8*": [96, 96, 132, 239, 250, 250], "ζ = 1/4": [177, 177, 217, 243, 264, 264], "ζ = 3/8*": [219, 220, 220, 280, 280, 282], "ζ = 1/2": [227, 227, 227, 287, 287, 287]}}, "density_of_states": {"bin_width_cm-1": 20, "percent_of_modes": [0, 0, 0, 1, 1, 2, 3, 4, 7, 12, 24, 12, 10, 10, 14, 1]}, "mean_frequency_cm-1": 221, "mean_frequency_by_element_cm-1": {"V": 237, "Mn": 205}, "debye_temperature_of_the_mean_frequency_K": 423, "widest_gap_cm-1": 0, "zero_point_energy_meV_per_atom": 41.0, "vibrational_free_energy_meV_per_atom": {"50 K": 41, "100 K": 39, "200 K": 28, "298 K": 6, "600 K": -102, "1000 K": -304}, "vibrational_entropy_J_per_K_mol_atoms": {"50 K": 0.8, "100 K": 5.4, "200 K": 16.8, "298 K": 25.4, "600 K": 41.9, "1000 K": 54.5}, "isochoric_heat_capacity_J_per_K_mol_atoms": {"50 K": 2.6, "100 K": 11.7, "200 K": 20.2, "298 K": 22.6, "600 K": 24.3, "1000 K": 24.7}, "isochoric_specific_heat_at_298_K_J_per_g_K": 0.427, "mean_on_site_force_constant_N_per_m": {"V": 176, "Mn": 141}, "rms_displacement_along_one_axis_at_298_K_Å": {"V": 0.061, "Mn": 0.065}, "rms_displacement_along_one_axis_at_0_K_Å": {"V": 0.039, "Mn": 0.04}}, "ground_state": {"method": "r²SCAN", "program": "dft", "energy_above_hull_meV_per_atom": 0, "magnetic_order": "ferrimagnetic"}, "notes_on_the_results": {"notes": ["The zone's boundary is listed only where a wave doubles the cell. The softest mode there has 100% of its kinetic energy on Mn, and moves the atoms mostly across the wavevector. Mn moves furthest.", "The spectrum has no gap wider than 6 cm⁻¹.", "The remaining notes are on the crystal's structure and ground state.", "Its volume ends 8% larger than in the measured structure from which it began, which is beyond the usual error.", "Learned potentials relaxed some other structures of this formula and put them higher, and DFT didn't calculate them, so one may still be lower."]}, "run_times": {"this_property": ["r²SCAN single point (2 atoms, 8,192 k-points, spin-polarised): 17 s on 4 vCPUs (AMD EPYC).", "r²SCAN single point, 11 runs (spin-polarised): from 37 s (4 atoms, 4,096 k-points) to 2.2 min (8 atoms, 2,048 k-points) on 16 vCPUs (AMD EPYC), summing to 16 min.", "phonopy, phonon spectrum and thermal properties from given force constants (2 atoms): 2 s on 4 vCPUs (AMD EPYC).", "phonopy, phonon density of states from given force constants (2 atoms): 4 s on 4 vCPUs (AMD EPYC).", "phonopy, phonon dispersion from given force constants (2 atoms): 2 s on 4 vCPUs (AMD EPYC).", "Together these used 4.3 vCPU-hours."]}}